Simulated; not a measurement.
{"formula": "Rb2U3MoO12", "space_group": "C2/m", "property": "a calculation that gave no result", "of": {"calculation": "magnetocrystalline anisotropy", "settings": {"functional": "r2SCAN", "self-consistent": true}}, "method": {"name": "magnetocrystalline anisotropy, for the crystal as relaxed in r²SCAN+U (U = 1 eV on uranium and 2.7 eV on Mo)", "program": "dft"}, "notes": ["The remaining notes are on the crystal's structure and ground state.", "The gap in r²SCAN+U may be too narrow, but a U on Mo or W can also open a gap in a crystal that is really a metal.", "r²SCAN+U can choose the wrong magnetic order, or give one to a crystal that really has none.", "With a U, an order of the d orbitals can distort a crystal far more than it really does."], "structure": {"cell": {"a": 12.959, "b": 7.88, "c": 7.577, "beta": 122.33}, "sites": [["Rb", "4i", 0.3709, 0, 0.1394], ["U", "2a", 0, 0, 0], ["U", "4f", 0.25, 0.25, 0.5], ["Mo", "2c", 0, 0, 0.5], ["O", "4i", 0.0615, 0, 0.8151], ["O", "4i", 0.3213, 0, 0.5555], ["O", "8j", 0.1219, 0.1807, 0.5634], ["O", "8j", 0.1305, 0.1947, 0.1844]], "relaxed_in": "r²SCAN+U (U = 1 eV on uranium and 2.7 eV on Mo)", "starting_structure": "a calculated one from the Alexandria database"}, "ground_state": {"method": "r²SCAN+U", "program": "dft", "energy_above_hull_meV_per_atom": 92, "magnetic_order": "ferromagnetic"}, "notes_on_the_results": {"notes": ["The anisotropy is not settled, since r²SCAN loses the gap that the crystal has in its ground state; and since second variation fails for a 5f shell, and self-consistent runs alone aren't made for an order of so low a symmetry. The finest k-mesh has 125 points, with a smearing of 0.1 eV.", "The remaining notes are on the crystal's structure and ground state.", "The crystal's structure is within 0.1 Å of space group R-3m.", "The crystal's relaxation began in space group R-3m with 18 atoms in the primitive cell, and didn't keep that symmetry."]}, "run_times": {"this_calculation": ["r²SCAN single point with force-theorem magnetic anisotropy, stopped by an error (18 atoms, 60 k-points, spin-polarised): 77 s on 16 vCPUs (Intel Xeon).", "r²SCAN single point, 2 runs (18 atoms, spin-polarised): 46 s (60 k-points) and 86 s (5×5×5 k-mesh) on 16 vCPUs (Intel Xeon).", "pymatgen, Ewald sums of magnetic dipoles: 1 s on 4 vCPUs (Intel Xeon).", "Together these used 56 vCPU-minutes."]}}